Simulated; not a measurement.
{"formula": "Na5GaGe2", "space_group": "P2_1/m", "property": "band gap", "method": {"name": "HSE06, without phonons or spin–orbit coupling, but for the values that name the coupling", "program": "dft"}, "notes": ["HSE06's band edges were sought on its k-mesh, at points where the ground state's bands lie at or near their edges, and where its own levels pointed to a narrower gap. So a place that symmetry doesn't fix is usually taken from those bands, and is only rough.", "Coordinates of k are in the reciprocal axes of the conventional cell."], "values": {"band_gap_eV": 0.39, "gap_type": "indirect", "valence_top_at": "near k = (0.19, 0, −0.48)", "conduction_bottom_at": "Γ", "least_direct_gap_eV": 1.0, "least_direct_gap_at": "near k = (0, 0.42, 0)", "band_gap_with_spin_orbit_eV": 0.37}, "structure": {"cell": {"a": 5.586, "b": 9.226, "c": 8.24, "beta": 98.03}, "sites": [["Na", "2e", 0.0665, 0.25, 0.4828], ["Na", "4f", 0.1808, 0.573, 0.8853], ["Na", "4f", 0.4052, 0.5768, 0.3108], ["Ga", "2e", 0.3101, 0.25, 0.0947], ["Ge", "2e", 0.07, 0.25, 0.8396], ["Ge", "2e", 0.5398, 0.25, 0.3548]], "relaxed_in": "r²SCAN", "starting_structure": "a calculated one from the Materials Project"}, "ground_state": {"method": "r²SCAN", "program": "dft", "energy_above_hull_meV_per_atom": 0, "band_gap_eV": 0.43, "magnetic_order": "none"}, "notes_on_the_results": {"notes": ["The gap with spin–orbit coupling is HSE06's, less the 0.02 eV that the coupling takes from the gap in r²SCAN on this structure."], "on_the_method": {"known_error": "In our tests on 27 semiconductors to which it gave under 1 eV, HSE06 missed the measured gap by 0.2 eV on average."}}, "run_times": {"this_property": ["HSE06 single point with band energies (16 atoms, 45 k-points, bands at 12 k-points): 38 s on 32 vCPUs (AMD EPYC).", "r²SCAN+SOC single point with band energies (16 atoms, 45 k-points, with a search for the band edges over many further k-points): 23 s on 16 vCPUs (AMD EPYC).", "Together these used 26 vCPU-minutes.", "Of these, the runs added for a study of the band edges with spin–orbit coupling (methods run: r²SCAN+SOC) used 6.1 vCPU-minutes.", "A calculation may also rest on runs that weren't added for it."]}}